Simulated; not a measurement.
{"formula": "Li4GeSe4", "space_group": "Cmcm", "property": "band gap", "method": {"name": "HSE06, without phonons or spin–orbit coupling, but for the values that name the coupling", "program": "dft", "known_error": "In our tests on 150 semiconductors to which it gave 1 to 4 eV, HSE06 missed the measured gap by 0.3 eV on average, and was up to about 1 eV too narrow in ionic ones."}, "notes": ["HSE06's band edges were sought on its k-mesh, at points where the ground state's bands lie at or near their edges, and where its own levels pointed to a narrower gap. So a place that symmetry doesn't fix is usually taken from those bands, and is only rough.", "Coordinates of k are in the reciprocal axes of the conventional cell."], "structure": {"cell": {"a": 10.041, "b": 9.597, "c": 8.196}, "sites": [["Li", "8e", 0.1677, 0, 0], ["Li", "8g", 0.1529, 0.2652, 0.25], ["Ge", "4c", 0, 0.6594, 0.25], ["Se", "8f", 0, 0.2011, 0.5111], ["Se", "8g", 0.1986, 0.5293, 0.25]], "relaxed_in": "r²SCAN", "starting_structure": "a calculated one from the Alexandria database"}, "values": {"band_gap_eV": 2.33, "gap_type": "indirect", "valence_top_at": "Γ", "conduction_bottom_at": "zone-boundary point k = (1, 0, 0)", "least_direct_gap_eV": 2.53, "least_direct_gap_at": "near k = (0, 0.72, 0)", "band_gap_with_spin_orbit_eV": 2.31}, "ground_state": {"method": "r²SCAN", "program": "dft", "energy_above_hull_meV_per_atom": 40, "band_gap_eV": 1.77, "magnetic_order": "none"}, "notes_on_the_results": {"notes": ["The gap with spin–orbit coupling is HSE06's, less the 0.02 eV that the coupling takes from the gap in r²SCAN on this structure.", "The remaining notes are on the crystal's structure and ground state.", "The crystal lies 40 meV per atom above another structure of this formula, one built by analogy with a form of Na₄SnSe₄, in space group P4_2/nmc."]}, "run_times": {"this_property": ["HSE06 single point with band energies (18 atoms, 32 k-points, bands at 1 k-point): 19 s on 16 vCPUs (AMD EPYC).", "r²SCAN+SOC single point with band energies (18 atoms, 32 k-points, with a search for the band edges over many further k-points): 17 s on 16 vCPUs (Intel Xeon).", "Together these used 9.6 vCPU-minutes.", "Of these, the runs added for a study of the band edges with spin–orbit coupling (methods run: r²SCAN+SOC) used 4.5 vCPU-minutes.", "A calculation may also rest on runs that weren't added for it."]}}